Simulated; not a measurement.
{"material": "Mo(110) on B-ended VB₂(0001) (aluminium diboride structure)", "family": "metal films on ceramics with which they would react", "design": {"metal": "Mo(110)", "substrate": "VB2(0001):B"}, "interface": "Mo(110) on B-ended VB₂(0001) (aluminium diboride structure)", "metal_structure": "bcc", "model": "A clean film on a clean face, at 0 K. It is strained to a common cell with at least six of its atoms to a layer, and never to a smaller one or a multiple of that, even where the two lattices match, so it usually meets the face at many different sites. The work of adhesion is the work to part them, or twice the metal's surface energy if that is less. The contact angle follows from it by the Young–Dupré equation.", "method": "r²SCAN+rVV10 with PAW at 450 eV, in the DFT code. The learned potential PET-MAD searched for the face's reconstruction and the film's placing, and DFT relaxed the lowest that it found, with the ceramic's lower half held and the film's outer layers rigid. There is no dipole correction. Each material's crystal and surface energy, and an insulator's band edges, were calculated once beforehand, and aren't among this design's timed runs.", "check_against_measurements": {"summary": "This method failed its check. On 45 pairs that would react, changes in the work of adhesion were 1.3 J/m² from those of liquid drops, mostly read at second hand, where 0.45 was allowed and predicting none gives 0.94. Under half of the large changes had the right sign. The drops' works were divided by 0.78, for temperature. A real drop lies on the products of its reaction, while this film lies on the unreacted crystal. The angle was not scored, and the height and any barrier are unchecked.", "properties": {}}, "work_of_adhesion_J_per_m2": 5.61, "work_to_part_J_per_m2": 5.61, "work_to_part_before_sides_relax_J_per_m2": 6.6, "work_to_part_by_PET_MAD_J_per_m2": 5.17, "given_back_as_sides_relax_J_per_m2": {"film": 0.89, "ceramic": 0.1}, "contact_angle_degrees": 48, "metal_surface_energy_J_per_m2": 3.37, "ceramic_surface_energy_mean_of_both_faces_J_per_m2": 3.79, "first_layer_above_highest_ceramic_atom_angstrom": 1.7, "first_layer_to_nearest_ceramic_atom": {"Mo–B": {"least_angstrom": 2.25, "mean_angstrom": 2.28, "film_atoms": 10, "film_atoms_near_the_least": 10, "near_means_within_angstrom": 0.35}, "Mo–V": {"least_angstrom": 3.11, "mean_angstrom": 3.34, "film_atoms": 10, "film_atoms_near_the_least": 7, "near_means_within_angstrom": 0.35}}, "in_the_top_angstrom_of_a_cell_of_the_bare_face": "2 B", "area_angstrom2": 69.4, "film_principal_strains": [0.0066, -0.0137], "angle_as_laid_between_film_shortest_in_plane_bond_and_face_shortest_repeat_degrees": 0.0, "k_mesh": [5, 2, 1], "structure_relaxed_by_PET_MAD": {"cell_angstrom": [[4.475, 2.584, 0.0], [-8.95, 10.335, 0.0], [0.0, 0.0, 26.901]], "elements": ["B", "B", "B", "B", "B", "B", "B", "B", "B", "B", "B", "B", "B", "B", "B", "B", "B", "B", "V", "V", "V", "V", "V", "V", "V", "V", "V", "B", "B", "B", "B", "B", "B", "B", "B", "B", "B", "B", "B", "B", "B", "B", "B", "B", "B", "V", "V", "V", "V", "V", "V", "V", "V", "V", "B", "B", "B", "B", "B", "B", "B", "B", "B", "B", "B", "B", "B", "B", "B", "B", "B", "B", "V", "V", "V", "V", "V", "V", "V", "V", "V", "Mo", "Mo", "Mo", "Mo", "Mo", "Mo", "Mo", "Mo", "Mo", "Mo", "Mo", "Mo", "Mo", "Mo", "Mo", "Mo", "Mo", "Mo", "Mo", "Mo", "Mo", "Mo", "Mo", "Mo", "Mo", "Mo", "Mo", "Mo", "Mo", "Mo", "Mo", "Mo", "Mo", "Mo", "Mo", "Mo", "Mo", "Mo", "Mo", "Mo"], "positions_angstrom": [[-5.928, 8.665, 12.886], [-4.354, 6.094, 12.894], [-2.9, 8.693, 12.88], [1.447, 5.982, 12.865], [-1.425, 6.046, 12.965], [2.897, 3.364, 12.852], [-0.1, 3.37, 12.901], [-4.474, 11.202, 12.894], [-7.5, 11.153, 12.883], [-4.431, 9.517, 12.882], [-2.883, 6.966, 12.898], [-1.403, 9.555, 12.85], [-1.561, 4.293, 12.976], [0.046, 6.937, 12.866], [-0.081, 1.642, 12.881], [1.373, 4.24, 12.897], [-7.458, 9.468, 12.894], [-6.003, 12.005, 12.886], [-5.966, 10.335, 11.367], [-4.437, 7.791, 11.365], [-2.963, 10.358, 11.366], [-2.963, 5.182, 11.358], [-1.464, 7.789, 11.363], [-1.521, 2.547, 11.365], [-0.02, 5.155, 11.359], [4.456, 2.561, 11.367], [1.454, 2.545, 11.366], [-5.958, 8.622, 9.858], [-4.461, 6.041, 9.865], [-2.97, 8.627, 9.858], [-2.989, 3.439, 9.869], [-1.486, 6.035, 9.866], [2.968, 3.433, 9.862], [-0.014, 3.433, 9.866], [-4.476, 11.198, 9.857], [1.483, 0.854, 9.858], [-4.466, 9.482, 9.858], [-2.97, 6.903, 9.866], [-5.952, 6.903, 9.862], [-1.497, 4.301, 9.867], [0.005, 6.897, 9.869], [-0.014, 1.709, 9.859], [1.478, 4.295, 9.866], [-7.458, 9.473, 9.857], [2.974, 1.714, 9.859], [-5.967, 10.335, 8.37], [-4.475, 7.751, 8.37], [-2.983, 10.335, 8.37], [-2.983, 5.167, 8.37], [-1.492, 7.751, 8.37], [-1.492, 2.584, 8.37], [-0.0, 5.167, 8.37], [0.0, 0.0, 8.37], [1.492, 2.584, 8.37], [-5.968, 8.613, 6.822], [-4.477, 6.029, 6.822], [-2.985, 8.613, 6.822], [1.49, 6.029, 6.822], [-1.493, 6.029, 6.822], [2.982, 3.446, 6.822], [-0.002, 3.446, 6.822], [-4.477, 11.197, 6.822], [1.49, 0.862, 6.822], [-4.476, 9.474, 6.821], [-2.985, 6.891, 6.821], [-1.493, 9.474, 6.821], [-1.493, 4.307, 6.821], [-0.001, 6.891, 6.821], [-0.001, 1.723, 6.821], [1.49, 4.307, 6.821], [-7.46, 9.474, 6.821], [2.982, 1.723, 6.821], [-5.969, 10.336, 5.5], [-4.477, 7.752, 5.5], [-2.985, 10.336, 5.5], [-2.985, 5.168, 5.5], [-1.494, 7.752, 5.5], [-1.494, 2.584, 5.5], [-0.002, 5.168, 5.5], [4.473, 2.584, 5.5], [1.49, 2.584, 5.5], [0.753, 6.461, 14.998], [4.061, 6.942, 14.972], [-1.309, 8.101, 14.538], [1.921, 8.563, 14.971], [-2.925, 10.404, 14.454], [0.1, 10.493, 14.451], [-4.528, 12.851, 14.453], [-1.489, 12.92, 14.457], [-6.14, 15.157, 14.534], [-3.078, 15.346, 14.452], [2.404, 6.556, 17.072], [1.129, 4.24, 17.005], [0.376, 8.679, 17.006], [-0.9, 6.363, 17.074], [-1.345, 10.702, 16.832], [-2.732, 8.395, 16.889], [-3.025, 12.794, 16.825], [-4.422, 10.456, 16.824], [-4.715, 14.858, 16.887], [-6.102, 12.55, 16.832], [0.751, 6.46, 19.178], [3.883, 6.719, 19.178], [-1.039, 8.527, 19.178], [2.093, 8.786, 19.178], [-2.83, 10.594, 19.178], [0.303, 10.853, 19.178], [-4.62, 12.661, 19.178], [-1.487, 12.92, 19.178], [-6.41, 14.728, 19.178], [-3.277, 14.986, 19.178], [2.317, 6.589, 21.401], [0.974, 4.264, 21.401], [0.527, 8.656, 21.401], [-0.816, 6.331, 21.401], [-1.263, 10.723, 21.401], [-2.606, 8.398, 21.401], [-3.053, 12.79, 21.401], [-4.396, 10.465, 21.401], [-4.843, 14.857, 21.401], [-6.186, 12.532, 21.401]]}, "structure_relaxed_by_DFT": {"cell_angstrom": [[4.475, 2.584, 0.0], [-8.95, 10.335, 0.0], [0.0, 0.0, 26.901]], "elements": ["B", "B", "B", "B", "B", "B", "B", "B", "B", "B", "B", "B", "B", "B", "B", "B", "B", "B", "V", "V", "V", "V", "V", "V", "V", "V", "V", "B", "B", "B", "B", "B", "B", "B", "B", "B", "B", "B", "B", "B", "B", "B", "B", "B", "B", "V", "V", "V", "V", "V", "V", "V", "V", "V", "B", "B", "B", "B", "B", "B", "B", "B", "B", "B", "B", "B", "B", "B", "B", "B", "B", "B", "V", "V", "V", "V", "V", "V", "V", "V", "V", "Mo", "Mo", "Mo", "Mo", "Mo", "Mo", "Mo", "Mo", "Mo", "Mo", "Mo", "Mo", "Mo", "Mo", "Mo", "Mo", "Mo", "Mo", "Mo", "Mo", "Mo", "Mo", "Mo", "Mo", "Mo", "Mo", "Mo", "Mo", "Mo", "Mo", "Mo", "Mo", "Mo", "Mo", "Mo", "Mo", "Mo", "Mo", "Mo", "Mo"], "positions_angstrom": [[-5.928, 8.666, 12.889], [-4.372, 6.104, 12.879], [-2.903, 8.696, 12.88], [1.451, 5.969, 12.865], [-1.429, 6.048, 12.948], [2.906, 3.359, 12.848], [-0.09, 3.363, 12.896], [-4.475, 11.2, 12.896], [-7.5, 11.15, 12.889], [-4.432, 9.52, 12.888], [-2.893, 6.972, 12.896], [-1.413, 9.559, 12.848], [-1.555, 4.287, 12.949], [0.041, 6.949, 12.865], [-0.079, 1.639, 12.88], [1.389, 4.231, 12.878], [-7.458, 9.47, 12.896], [-6.004, 12.004, 12.889], [-5.966, 10.335, 11.376], [-4.44, 7.788, 11.363], [-2.964, 10.357, 11.368], [-2.96, 5.185, 11.363], [-1.464, 7.785, 11.363], [-1.518, 2.55, 11.363], [-0.024, 5.15, 11.363], [4.456, 2.561, 11.368], [1.456, 2.547, 11.363], [-5.958, 8.621, 9.855], [-4.462, 6.041, 9.858], [-2.97, 8.627, 9.854], [-2.989, 3.44, 9.866], [-1.487, 6.036, 9.862], [2.97, 3.433, 9.858], [-0.013, 3.432, 9.864], [-4.476, 11.197, 9.852], [1.484, 0.854, 9.854], [-4.467, 9.481, 9.854], [-2.971, 6.903, 9.864], [-5.953, 6.902, 9.858], [-1.497, 4.299, 9.862], [0.006, 6.895, 9.866], [-0.013, 1.708, 9.854], [1.479, 4.294, 9.858], [-7.458, 9.472, 9.852], [2.975, 1.714, 9.856], [-5.967, 10.335, 8.37], [-4.475, 7.751, 8.37], [-2.983, 10.335, 8.37], [-2.983, 5.167, 8.37], [-1.492, 7.751, 8.37], [-1.492, 2.584, 8.37], [0.0, 5.167, 8.37], [0.0, 0.0, 8.37], [1.492, 2.584, 8.37], [-5.968, 8.613, 6.822], [-4.477, 6.029, 6.822], [-2.985, 8.613, 6.822], [1.49, 6.029, 6.822], [-1.493, 6.029, 6.822], [2.982, 3.446, 6.822], [-0.002, 3.446, 6.822], [-4.477, 11.197, 6.822], [1.49, 0.862, 6.822], [-4.476, 9.474, 6.821], [-2.985, 6.891, 6.821], [-1.493, 9.474, 6.821], [-1.493, 4.307, 6.821], [-0.001, 6.891, 6.821], [-0.001, 1.723, 6.821], [1.49, 4.307, 6.821], [-7.46, 9.474, 6.821], [2.982, 1.723, 6.821], [-5.969, 10.336, 5.5], [-4.477, 7.752, 5.5], [-2.985, 10.336, 5.5], [-2.985, 5.168, 5.5], [-1.494, 7.752, 5.5], [-1.494, 2.584, 5.5], [-0.002, 5.168, 5.5], [4.473, 2.584, 5.5], [1.49, 2.584, 5.5], [0.748, 6.462, 14.992], [4.022, 6.934, 14.966], [-1.297, 8.121, 14.57], [1.95, 8.573, 14.967], [-2.927, 10.413, 14.5], [0.115, 10.49, 14.468], [-4.53, 12.841, 14.5], [-1.491, 12.919, 14.506], [-6.158, 15.138, 14.563], [-3.096, 15.348, 14.469], [2.388, 6.561, 17.052], [1.115, 4.249, 16.99], [0.381, 8.673, 16.991], [-0.891, 6.36, 17.053], [-1.338, 10.709, 16.836], [-2.723, 8.406, 16.88], [-3.032, 12.793, 16.843], [-4.424, 10.463, 16.843], [-4.732, 14.851, 16.879], [-6.118, 12.547, 16.836], [0.748, 6.461, 19.166], [3.881, 6.719, 19.166], [-1.042, 8.528, 19.166], [2.091, 8.786, 19.166], [-2.832, 10.595, 19.166], [0.301, 10.853, 19.166], [-4.622, 12.662, 19.166], [-1.489, 12.92, 19.166], [-6.412, 14.729, 19.166], [-3.28, 14.987, 19.166], [2.314, 6.59, 21.389], [0.972, 4.264, 21.389], [0.524, 8.657, 21.389], [-0.818, 6.332, 21.389], [-1.266, 10.724, 21.389], [-2.608, 8.398, 21.389], [-3.056, 12.791, 21.389], [-4.398, 10.466, 21.389], [-4.846, 14.858, 21.389], [-6.188, 12.532, 21.389]]}, "notes_on_the_results": {"warnings": ["By PET-MAD's energies of known phases, these two would react, by 0.12 eV an atom. This is their contact before any new phase has grown."]}, "run_times": ["search of a film's placings with PET-MAD (121 atoms): 75 s on 16 vCPUs (AMD EPYC).", "r²SCAN+rVV10 relaxation of a slab, 5 runs (40 to 121 atoms): 59 to 641 s each on 16 vCPUs (AMD EPYC, Intel Xeon)."]}